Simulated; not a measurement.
{"formula": "BaPTe3", "space_group": "P2_1/c", "property": "relaxed structure and formation energy", "method": {"name": "r²SCAN+rVV10", "program": "dft"}, "notes": ["The values with spin–orbit coupling rest on a further run, with no atom moved. All the others leave it out.", "The hull is built from a list of measured and predicted phases of these elements, in the same method. Most of those were relaxed by a learned potential and then loosely by DFT, which in a few left the potential's cell as it was.", "A label such as Te1 counts that element's sites, in the structure's order.", "The formation energy is relative to bcc Ba, black P (measured enthalpies usually start from red P or else from white P, which lies higher) and trigonal Te.", "Our list of phases has no other structure of this formula, so none was compared.", "The gap in r²SCAN+rVV10 is typically 20 to 30% too narrow, by our tests."], "values": {"formation_energy_eV_per_atom": -0.859, "energy_above_hull_meV_per_atom": 16, "cohesive_energy_eV_per_atom": 3.52, "band_gap_eV": 1.35, "gap_is_direct": false, "least_direct_gap_eV": 1.48, "density_g_per_cm3": 5.23, "volume_Å3_per_atom": 35.01, "magnetic_order": "none", "formation_energy_with_spin_orbit_eV_per_atom": -0.856, "band_gap_with_spin_orbit_eV": 1.29, "least_direct_gap_with_spin_orbit_eV": 1.43, "dimensions_of_bonding": 3, "is_polar": false, "nearest_neighbours_Å": {"P–P": 2.27, "P–Te": 2.43, "Ba–Te": 3.56}, "neighbours": {"Ba": "8 Te at 3.56 to 3.72 Å [1 more Te at 4.34 Å]", "P": "1 P at 2.27 Å and 3 Te (1 at 2.43, 1 at 2.44 and 1 at 2.47 Å)", "Te1": "1 P at 2.43 Å and 3 Ba (2 at 3.56 and 1 at 3.67 Å)", "Te2": "1 P at 2.47 Å and 3 Ba (1 at 3.59, 1 at 3.61 and 1 at 3.72 Å)", "Te3": "1 P at 2.44 Å and 2 Ba at 3.56 Å"}, "lowest_mixture_of_other_formulas": [{"formula": "BaTe3", "space_group": "P-42_1m", "share_of_atoms": 0.6, "formation_energy_eV_per_atom": -1.085, "structure_is_from": "the Materials Project"}, {"formula": "BaP4Te2", "space_group": "Pnma", "share_of_atoms": 0.35, "formation_energy_eV_per_atom": -0.641, "structure_is_from": "the Materials Project"}, {"formula": "Te", "share_of_atoms": 0.05}], "energy_above_that_mixture_meV_per_atom": 16}, "structure": {"cell": {"a": 7.745, "b": 8.346, "c": 13.169, "beta": 124.66}, "sites": [["Ba", "4e", 0.2212, 0.0903, 0.2531], ["P", "4e", 0.1023, 0.6046, 0.0579], ["Te", "4e", 0.1449, 0.1991, 0.9597], ["Te", "4e", 0.2718, 0.7159, 0.9617], ["Te", "4e", 0.3493, 0.5023, 0.2667]], "relaxed_in": "r²SCAN+rVV10", "before_relaxation": {"source": "a calculated one from the Alexandria database", "space_group": "P2_1/c", "cell": {"a": 7.945, "b": 8.427, "c": 13.159, "beta": 124.78}, "sites": [["Ba", "4e", 0.2304, 0.0902, 0.2545], ["P", "4e", 0.1006, 0.6052, 0.0577], ["Te", "4e", 0.1422, 0.1998, 0.9573], ["Te", "4e", 0.2617, 0.7215, 0.9576], ["Te", "4e", 0.3503, 0.5051, 0.2698]]}}, "notes_on_the_results": {"notes": ["DFT reaches this structure both by itself and after a learned potential has taken the relaxation's first steps. No distortion of lower symmetry was looked for, except any that an order of spins or orbitals brings, so the crystal may be unstable against one.", "The relaxed crystal is itself among the listed phases, one built by analogy with a form of BaPSe₃.", "No moments survive from a start with parallel spins.", "The band gap is indirect, from the zone-boundary point k = (0.5, 0, 0) to a point near k = (0.24, 0.32, −0.67). The least direct gap lies at a point near k = (0.26, 0.3, −0.73). Here k is in the reciprocal axes of the conventional cell."], "on_the_method": {"known_error": "On compounds with a large volume per atom in our tests, it missed measured formation enthalpies by 0.06 eV per atom and volumes by 1.7% on average. Its competing phases and elements may have used any of our builds. Put on one zero, their energies agreed within 0.13 meV per atom in nine of ten, but about one magnetic run in fifty ended in another state."}}, "run_times": {"relaxation_and_ground_state": ["The learned potential PET-MAD, first guess at the structure, which DFT may not use (20 atoms): 14 s on 4 vCPUs (AMD EPYC).", "r²SCAN+rVV10 single point, 2 runs (20 atoms, 18 k-points, spin-polarised): 12 to 13 s each on 16 vCPUs (AMD EPYC).", "r²SCAN+rVV10 single point (20 atoms, 12 k-points): 14 s on 4 vCPUs (AMD EPYC).", "r²SCAN+rVV10 relaxation, 3 runs (20 atoms): from 12 s (12 k-points, 6 steps) to 26 s (18 k-points, 10 steps) on 16 vCPUs (AMD EPYC), summing to 52 s.", "r²SCAN+rVV10 single point with band energies, 4 runs (20 atoms, 18 k-points): from 12 s (bands at 15 k-points) to 21 s (bands at 45 k-points) on 16 vCPUs (AMD EPYC), summing to 75 s.", "r²SCAN+rVV10+SOC single point with band energies (20 atoms, 12 k-points, bands at 15 k-points): 33 s on 16 vCPUs (AMD EPYC).", "Together these used 51 vCPU-minutes."]}}